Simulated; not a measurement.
{"formula": "Na3MoCl6", "space_group": "P-31c", "property": "lattice thermal conductivity", "of": {"temperature_K": 300}, "method": {"name": "the phonons' Boltzmann equation with three-phonon, four-phonon and isotope scattering but none by spins, and wave-like tunnelling between branches, on forces from r²SCAN+U+rVV10", "program": "The DFT code, phono3py 4.13 and FourPhonon 1.3, with our own scripts for the force constants", "known_error": "In our test of r²SCAN near 300 K on 7 crystals with such strongly damped phonons, it was typically a factor of 1.4 from the measured value, and mostly too low. None of those was a metal or a magnet, or held hydrogen."}, "notes": ["The conductivity is a mean over directions, for the perfect lattice as it is at 0 K, whether or not that survives to this temperature.", "The force constants were fitted to the forces in 70 randomly displaced supercells, with Born charges found by perturbation theory with PBEsol+U, on the crystal as relaxed in that, with a U of 4.38 eV on Mo.", "The forces are those of the ferromagnetic state that was calculated, at 0 K. Heat that the spins carry is left out, and so is their scattering of phonons. That scattering would lower the lattice's part, above all where the spins are disordered. In our test at 300 K, MnF₂, MnO and MnTe, and NiO and Fe₂O₃ with a U, came out at 0.7 to 1.4 times their measured conductivities, but Cr₂O₃ at 3.4 times.", "The strongest bonds set the cubic forces' share, which says little of a loosely held atom.", "The carriers' medians are weighted by the heat that each mode carries, and that of the free path needn't be the product of the other two. These medians follow whichever modes still carry the heat, so more scattering can raise them.", "Branches are counted from the lowest at each wavevector.", "The phonons' mesh has 405 wavevectors, and a listed mode's share of the heat is that of all its equivalent wavevectors together. The modes nearest Γ also stand for the longer waves that the mesh misses, so their shares, and those of the lowest frequencies, depend on the mesh.", "Tunnelling between branches is in the conductivity, and is left out of the shares of the heat and of the medians.", "An element's sites are numbered in the order in which the structure lists them.", "The heat capacity and the diffusivity too are the vibrations' alone.", "Wavevectors q are in the reciprocal axes of the conventional cell.", "The remaining notes are on the crystal's structure and ground state.", "r²SCAN+U+rVV10 can choose the wrong magnetic order, or give one to a crystal that really has none."], "caution": "Some of these results are doubtful; see the notes after them.", "values": {"conductivity_W_per_m_K": 0.99, "conductivity_by_axis_W_per_m_K": {"a": 0.92, "b": 0.92, "c": 1.1}, "isotopically_pure_conductivity_W_per_m_K": 0.99, "conductivity_in_100_nm_grains_W_per_m_K": 0.82, "conductivity_by_axis_within_one_100_nm_grain_W_per_m_K": {"a": 0.77, "b": 0.77, "c": 0.94}, "frequency_below_which_heat_is_carried_in_100_nm_grains_cm-1": {"50%": 34, "90%": 127}, "percent_of_heat_by_the_lowest_three_branches_in_100_nm_grains": 59, "lattice_thermal_diffusivity_mm2_per_s": 0.62, "isochoric_heat_capacity_MJ_per_m3_K": 1.6, "heat_carriers": {"median_free_path_nm": 16, "median_speed_km_per_s": 1.6, "median_lifetime_ps": 9.1, "percent_of_heat_capacity_that_carries_half_the_heat": 0.72}, "frequency_below_which_heat_is_carried_cm-1": {"50%": 30, "90%": 116}, "percent_of_heat_by_frequency_cm-1": {"0 to 20": 20, "20 to 40": 47, "40 to 60": 12, "60 to 80": 4, "80 to 100": 4, "100 to 120": 5, "120 to 140": 3, "140 to 160": 2, "over 160": 4}, "percent_of_heat_by_branch": {"1": 24, "2": 19, "3": 25, "4": 5, "5": 4, "6": 2, "7 to 60": 21}, "modes_that_carry_the_most_heat": [{"branch": 3, "at": "q = (1/9, 0, 0)", "equivalent_wavevectors": 6, "frequency_cm-1": 23, "speed_km_per_s": 3.4, "lifetime_ps": 23, "percent_of_heat": 8.7}, {"branch": 3, "at": "q = (1/9, 0, 1/5)", "equivalent_wavevectors": 12, "frequency_cm-1": 30, "speed_km_per_s": 3.2, "lifetime_ps": 10, "percent_of_heat": 5.7}, {"branch": 1, "at": "q = (1/9, 0, 1/5)", "equivalent_wavevectors": 12, "frequency_cm-1": 15, "speed_km_per_s": 1.8, "lifetime_ps": 31, "percent_of_heat": 5.2}, {"branch": 3, "at": "q = (0, 0, 1/5)", "equivalent_wavevectors": 2, "frequency_cm-1": 20, "speed_km_per_s": 3.5, "lifetime_ps": 38, "percent_of_heat": 4.7}, {"branch": 1, "at": "q = (1/9, 0, 0)", "equivalent_wavevectors": 6, "frequency_cm-1": 11, "speed_km_per_s": 1.6, "lifetime_ps": 53, "percent_of_heat": 4.6}, {"branch": 2, "at": "q = (1/9, 0, 1/5)", "equivalent_wavevectors": 12, "frequency_cm-1": 16, "speed_km_per_s": 1.9, "lifetime_ps": 21, "percent_of_heat": 4.0}, {"branch": 2, "at": "q = (1/9, 0, 0)", "equivalent_wavevectors": 6, "frequency_cm-1": 13, "speed_km_per_s": 2.0, "lifetime_ps": 23, "percent_of_heat": 3.0}, {"branch": 1, "at": "q = (1/9, 0, 2/5)", "equivalent_wavevectors": 12, "frequency_cm-1": 24, "speed_km_per_s": 1.9, "lifetime_ps": 12, "percent_of_heat": 1.7}], "heat_capacity_weighted_anharmonic_linewidth_percent_of_frequency": 5.0, "cubic_forces_at_classical_thermal_displacements_percent_of_harmonic": 25, "four_phonon_percent_of_heat_carrying_phonons_scattering": 14, "tunnelling_percent_of_conductivity": 26}, "structure": {"cell": {"a": 6.79, "c": 12.215}, "sites": [["Na", "2a", 0, 0, 0.25], ["Na", "4f", "1/3", "2/3", 0.5377], ["Mo", "2c", "1/3", "2/3", 0.25], ["Cl", "12i", 0.0464, 0.3658, 0.1298]], "relaxed_in": "r²SCAN+U+rVV10 (U = 2.7 eV on Mo)", "starting_structure": "a measured one from the Crystallography Open Database"}, "ground_state": {"method": "r²SCAN+U+rVV10", "program": "dft", "energy_above_hull_meV_per_atom": 0, "magnetic_order": "ferromagnetic", "kind_of_order_is_decided_in_this_method": false}, "notes_on_the_results": {"notes": ["The conductivity would be 14% higher without four-phonon scattering, and unchanged in the relaxation-time approximation.", "Our own correction for the longest sound waves, which phono3py's mesh samples poorly, gives 12% of the conductivity.", "The grains' walls are taken to scatter every phonon. The conductivity in grains includes 0.26 W/(m K) of tunnelling, which was calculated again with the walls' scattering added to the modes' widths. The values by axis within one grain include tunnelling.", "Tunnelling isn't calculated again for the mean values without four-phonon scattering and with one isotope of each element, but is held at 0.26 W/(m K).", "By the fitted force constants, the lowest optical mode at Γ is 45 cm⁻¹, with 71% of its kinetic energy on Cl, 17% on Mo and 12% on Na (12% on Na2); and the lowest mode of the waves that double the cell, at A, is 28 cm⁻¹, moving the atoms mostly perpendicular to c, with 58% of its kinetic energy on Cl, 26% on Mo and 16% on Na (11% on Na2). Under 40 cm⁻¹ the fit can be off by tens of cm⁻¹, and can hide a weak instability. A mode can be low because its atoms are heavy, so these shares needn't show which atom is held most loosely.", "At 300 K its phonons are strongly damped. Heat then also shifts their frequencies, which is left out, and can change the value by a third or more.", "A separate calculation of its harmonic spectrum, by frozen waves, found no imaginary mode at its own wavevectors.", "The remaining notes are on the crystal's structure and ground state.", "The magnetic order is undecided, since the lowest states are too close to rank with confidence.", "The gap depends on the order: in r²SCAN+U+rVV10 and on the same k-points, another state, with opposed spins and no net moment, has a gap that is 0.19 eV wider.", "The gap in r²SCAN+U+rVV10 may be too narrow, but a U on Mo or W can also open a gap in a crystal that is really a metal."]}, "run_times": {"this_property": ["Drawing of randomly displaced supercells: 2 s on 4 vCPUs (AMD EPYC).", "r²SCAN+U+rVV10 single point, 74 runs (spin-polarised): from 10 s (60 atoms, 1 k-point) to 50 s (100 atoms, 4 k-points) on 16 vCPUs, summing to 25 min.", "PBEsol+U single point, 2 runs (20 atoms, spin-polarised): 15 s (32 k-points) and 19 s (75 k-points) on 4 vCPUs (AMD EPYC).", "PBEsol+U relaxation (20 atoms, 32 k-points, spin-polarised, 6 steps): 15 s on 16 vCPUs (Intel Xeon).", "PBEsol+U single point with band energies, 3 runs (20 atoms, 75 k-points, spin-polarised): from 12 s (bands at 28 k-points) to 14 s (bands at 21 k-points) on 16 vCPUs (AMD EPYC), summing to 39 s.", "PBEsol+U DFPT permittivity and Born charges with their ground state (20 atoms, 32 k-points, further k-points of its own for the field's response, spin-polarised): 40 s on 16 vCPUs (AMD EPYC).", "phono3py and FourPhonon, phonon Boltzmann transport with three-phonon scattering and randomly sampled four-phonon processes, after a fit of force constants to given forces (20 atoms, 405 three-phonon q-points): 5.5 min on 16 vCPUs (AMD EPYC).", "Together these used 8.5 vCPU-hours."]}}